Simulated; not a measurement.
{"formula": "Cu2AlSe2S", "space_group": "Cc", "property": "electric field gradients and quadrupole couplings", "method": {"name": "r²SCAN", "program": "dft", "known_error": "In our tests on 74 crystals, 83 quadrupole couplings of various elements lay typically 10% from the measured ones, and within 25% four times in five, though small ones can be far off."}, "notes": ["The gradients are for atoms at rest. Vzz is the tensor's principal value of largest size. A coupling is the size of eQVzz/h, for the isotope's tabulated quadrupole moment Q (Stone, IAEA, INDC(NDS)-0833, 2021). A site's number counts its element's sites in the structure's order."], "caution": "Some of these results are doubtful; see the notes after them.", "structure": {"cell": {"a": 6.69, "b": 11.607, "c": 6.598, "beta": 109.79}, "sites": [["Cu", "4a", 0, 0.0831, 0], ["Cu", "4a", 0.0132, 0.2593, 0.5], ["Al", "4a", 0.0074, 0.4198, 0.0037], ["Se", "4a", 0.129, 0.0853, 0.381], ["Se", "4a", 0.1337, 0.2503, 0.8818], ["S", "4a", 0.1319, 0.4217, 0.3748]], "relaxed_in": "r²SCAN", "starting_structure": "a calculated one from the Open Quantum Materials Database"}, "values": {"sites": {"Cu1": {"Vzz_1e21_V_per_m2": -2.33, "asymmetry": 0.62, "Vzz_axis": "at 17° to its shortest bond (to S)", "isotope": "63Cu", "quadrupole_coupling_size_MHz": 12.4, "highest_NQR_line_MHz": 6.59}, "Cu2": {"Vzz_1e21_V_per_m2": -2.02, "asymmetry": 0.79, "Vzz_axis": "at 16° to its shortest bond (to S)", "isotope": "63Cu", "quadrupole_coupling_size_MHz": 10.7, "highest_NQR_line_MHz": 5.9}, "Al": {"Vzz_1e21_V_per_m2": -0.55, "asymmetry": 0.69, "isotope": "27Al", "quadrupole_coupling_size_MHz": 1.94, "highest_NQR_line_MHz": 0.539}, "Se1": {"Vzz_1e21_V_per_m2": -5.23, "asymmetry": 0.5}, "Se2": {"Vzz_1e21_V_per_m2": -4.2, "asymmetry": 0.88}, "S": {"Vzz_1e21_V_per_m2": 3.46, "asymmetry": 0.96, "isotope": "33S", "quadrupole_coupling_size_MHz": 5.8, "highest_NQR_line_MHz": 3.32}}}, "ground_state": {"method": "r²SCAN", "program": "dft", "energy_above_hull_meV_per_atom": 13, "magnetic_order": "none"}, "notes_on_the_results": {"notes": ["By Löwdin's projections, Cu1's d orbitals hold 9.71 electrons, and dxy + dx²−y² − (dxz + dyz)/2 − dz² is −0.06, with z along the axis of Vzz; Cu2's d orbitals hold 9.71 electrons, and dxy + dx²−y² − (dxz + dyz)/2 − dz² is −0.03, with z along the axis of Vzz. These counts move charge from anions to cations, so they compare only between sites with like neighbours, and to about 0.03 electron. A positive imbalance makes Vzz more positive, but uneven p orbitals, which aren't counted, often outweigh it.", "At Al, Se1, Se2 and S, a coarser mesh of k-points may change the gradient by up to a quarter, or by 0.04 × 10²¹ V/m² where it is small.", "Where the asymmetry is near 1, Vzz's sign and axis say little."]}, "run_times": {"this_property": ["r²SCAN single point with electric field gradients, 2 runs (12 atoms): 28 s (420 k-points) and 52 s (840 k-points) on 16 vCPUs (AMD EPYC).", "r²SCAN single point (12 atoms, 420 k-points): 38 s on 16 vCPUs (AMD EPYC).", "Together these used 31 vCPU-minutes."]}}